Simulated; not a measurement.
{"formula": "LiNbO3", "space_group": "R3c", "property": "the electronic and static permittivities, Born charges and optical vibrations at Γ", "method": {"name": "the dielectric response, starting from the crystal as relaxed in LDA", "program": "our DFT code", "run_in": "LDA", "as_run": ["Our DFT code calculated the response to a field and the vibrations at Γ by perturbation theory in LDA, for the relaxed crystal."], "by_quantity": ["birefringence: LDA, of the electrons alone, at long wavelengths; in size", "refractive index: LDA, of the electrons alone, at long wavelengths"], "in_general": "Perturbation theory gives the electronic permittivity and, except in most magnets, the Born charges. Where it can't take the ground state's functional, another stands in. Harmonic vibrations give the ions' part. Against measurements, r²SCAN's electronic permittivity was typically 5% off (HSE06's 2%), at worst 31% high or 66% low, and the top frequency 3%. Across 120 crystals, r²SCAN's static permittivity was typically 4% off below 20, and 21% above. Our DFT code gives the electrons' response and force constants. A repeat uses VASP. Our own scripts take slopes where runs give only forces or Berry phases, impose symmetry and sum rules, find the modes, and apply Gonze and Lee's formulas."}, "notes": ["Our DFT code calculated the response to a field and the vibrations at Γ by perturbation theory in LDA, for the relaxed crystal."], "structure": {"cell": {"a": 5.067, "c": 13.688}, "sites": [["Li", "6a", 0, 0, 0], ["Nb", "6a", 0, 0, 0.2164], ["O", "18b", 0.0427, 0.3456, 0.2817]], "relaxed_in": "LDA", "starting_structure": "a measured one from the Crystallography Open Database"}, "values": {"electronic_permittivity": 5.56, "static_permittivity": 39.5, "refractive_index": 2.358, "birefringence": 0.016, "lowest_optical_vibration_at_Γ_in_cm⁻¹": 152, "highest_vibration_at_Γ_without_the_longitudinal_shift_in_cm⁻¹": 890, "highest_vibration_at_Γ_with_the_longitudinal_shift_in_cm⁻¹": 890}, "notes_on_the_results": {"notes": ["Electronic permittivity ε∞, with the ions held: 5.58 in the plane of a and b and 5.51 along c, with a mean of 5.56. Well below the gap and above the vibrations, the mean gives a refractive index of 2.358, and the birefringence is 0.016, with the lower index for a field along c.", "Born charges in e, as means over directions: Li +1.13, Nb +7.21, O −2.78 (principal values −5.34, −1.60 and −1.40). For a shift and a field along c they are +1.02, +6.98 and −2.67.", "Static permittivity, with the ions free and the cell held: 44.1 in the plane of a and b and 30.3 along c, with a mean of 39.5. Of the 33.9 that the ions add to the mean, 15.4 comes from the vibration at 152 cm⁻¹ (kinetic energy 70% O and 27% Nb), 6.97 from that at 240 cm⁻¹ (70% O and 26% Nb) and 3.79 from that at 262 cm⁻¹ (91% O). The polar vibrations' mean frequency, weighted by what each adds and taken over inverse squares, is 194 cm⁻¹.", "Optical vibrations at Γ, without the longitudinal shift, run from 152 to 890 cm⁻¹, and number 27. The lowest one's kinetic energy is 70% O and 27% Nb, and the highest one's 99% O. With the field that a long polar wave brings, the polar vibrations reach 860 cm⁻¹ at most, so the highest frequency is still the 890 of one that isn't polar."]}, "run_times": {"this_calculation": ["Our DFT code, LDA DFPT Γ-point phonons, permittivity and Born charges with their ground state (10 atoms, 108 k-points, 144-point k-mesh for the field's response in a reduced basis): 64 s on 4 vCPUs (AMD EPYC)."]}}